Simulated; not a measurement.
{"step": "H in the O vacancy + H on a nearby anion → the vacancy + H₂, in a cell of charge +2", "site": "a vacancy of O", "place": "0.8 Å into the amorphous InGaZnO₄ from interface 1, amorphous InGaZnO₄ under amorphous HfO₂", "stack": "amorphous HfO₂ on amorphous InGaZnO₄", "series": ["the reactions of one O vacancy (at O257, a vacancy of O) in a stack of amorphous HfO₂ on amorphous InGaZnO₄, by the reagent", "the step H in the O vacancy + H on a nearby anion → the vacancy + H₂, in a cell of charge +2, at the O vacancy of amorphous InGaZnO₄ in a stack of amorphous HfO₂ on amorphous InGaZnO₄, by its depth at interface 1, amorphous InGaZnO₄ under amorphous HfO₂", "H in the O vacancy + H on a nearby anion → the vacancy + H₂, in a cell of charge +2, at the vacancy that O257 leaves in a stack of amorphous HfO₂ on amorphous InGa₃Zn₂O₈, and in stacks made from the same glass, by the channel's share of In among In and Ga"], "model": "The clean cell has 260 atoms and is 11.0 × 11.0 Å in the plane. It repeats 14 Å of amorphous InGaZnO₄ and 12 Å of amorphous HfO₂, with no vacuum. The periodic stack has 14 Å of amorphous InGaZnO₄ and 12 Å of amorphous HfO₂, with two abrupt interfaces and no hydrogen. Both glasses were melted and quenched together, with walls to keep their cations from mixing, on the learned potential NEP89, and then annealed on the learned potential PET-MAD, while a restraint kept the layers from polarising along the normal. This one was chosen from 8 that r²SCAN relaxed, by their energies, gaps, built-in fields and odd coordinations. r²SCAN aged it by keeping whichever of 280 local disturbances lowered it, and relaxed its atoms and its period at a fixed area. It is one model of many possible local structures.", "method": "Plane-wave PAW DFT in our DFT code, with waves that fade out about a cutoff of 510 eV and end at 561, the one k-point (¼, ¼, ¼) and 0.01 eV of Gaussian smearing. A model of springs sketched routes for this step, with its possible partners and the sides from which they meet. A learned potential followed those, and proposed 4 routes. The meta-GGA r²SCAN took a single point at each one's top, and relaxed the ends of the lowest 2, with all atoms free in a fixed lattice. It ran a climbing-image nudged elastic band of five inner images on 1 of them. That path dipped under an end, so it was run again from the dip. The screened hybrid HSE06 then relaxed that route's ends and band again. The values in the double range-separated hybrid HISS are single points on HSE06's structures. A charge's periodic images are removed by this study's own solution of Komsa and Pasquarello's model for layered dielectrics. A band edge is the bulk's in the same functional, lined up by the potential in its layer. Every functional's start, top and end were solved with a search for lower electronic states. This is one step at one site of one model, and another mechanism can be lower. The energies have no vibrations, tunnelling or temperature.", "known_errors": "Against 10 measured activation energies of H₂'s reaction with dangling bonds and of the H's loss, with zero-point terms, HSE06 was 0.35 eV off on average (16% of their size). That missed our marks, but beat predicting no change between like cases. The others' mean misses were: HISS 0.36 eV (17%), r²SCAN 0.39 eV (18%). At the Si and Ge of a channel, its barriers counted from H₂ in the gas were on average 0.33 eV too low (21%), and its energies to free an H atom 0.48 eV too high (18%). Some of the measured barriers count from H₂ dissolved in the oxide, which could move that first error by 0.1 eV (6%) either way. Those are all in Si, SiGe, SiC or SiO₂, and no other material's, passivant's or step's energy was checked. In 162 cases drawn at random, a wider search from another seed found a top over 0.1 eV lower in r²SCAN for 11, by up to 1.05 eV (65% of its barrier). In 124 cases, VASP's r²SCAN barrier on the same structures differed by 0.01 eV on average (0.9%).", "notes": ["The two paths differ in whether In33–O114 changes, so some of the functionals' spread may come from that."], "conventions": "The reaction energy is the end's less the start's. Each is this route's own local minimum, with the reactants or the products side by side, and their lowest form can lie well under it. Atoms keep their numbers in the clean stack, but for added ones and the site's own H, which follow those, and z runs across the layers. Each near atom is given in one periodic image, so a bond may cross the cell's edge. An IAO charge is an atom's charge in our DFT code's intrinsic atomic orbitals. This thin cell's gap is wider than the bulk's, so it can hold a carrier on atoms that it would leave in a thick layer.", "bonds_in_HSE06": {"broken": ["Ga2–O195", "Ga11–H261", "In23–O79", "In23–O90", "In23–O212", "In33–O114", "Zn51–O196", "Zn51–H261", "O114–H262"], "formed": ["Ga11–O195", "In23–O113", "In23–O114", "In33–O197", "Zn51–O104", "Zn58–O90", "H261–H262"]}, "barrier_eV": {"HSE06": 1.45, "HISS": 1.47, "r²SCAN": 1.43}, "reverse_barrier_eV": {"HSE06": 0.45, "HISS": 0.51, "r²SCAN": 0.49}, "reaction_energy_eV": {"HSE06": 1.0, "HISS": 0.97, "r²SCAN": 0.94}, "agreement_of_the_functionals": {"spread_of_the_barrier": "0.04 eV, or 3% of HSE06's barrier", "all_give_the_reaction_energy_one_sign": true}, "paths": {"HSE06": {"distance_along_it_angstrom": [0.0, 1.22, 2.5, 4.39, 6.01, 6.96, 7.96], "uncorrected_energy_eV": [0.0, 0.23, 0.06, 0.56, 1.44, 1.07, 1.0], "lengths_angstrom": {"Ga2–O195": [2.19, 2.56, 2.33, 2.8, 2.92, 2.96, 2.96], "Ga11–O195": [2.98, 2.24, 2.99, 2.95, 1.93, 1.9, 1.91], "Ga11–H261": [1.64, 1.94, 1.63, 1.61, 2.65, 2.59, 3.04], "In23–O79": [2.32, 2.5, 2.34, 2.97, 3.3, 3.29, 3.28], "In23–O90": [2.1, 2.16, 2.14, 2.63, 3.4, 3.45, 3.47], "In23–O113": [2.67, 2.4, 2.62, 2.14, 2.03, 2.04, 2.03], "In23–O114": [3.17, 3.08, 3.15, 2.77, 2.2, 2.14, 2.13], "In23–O212": [2.18, 2.24, 2.21, 2.25, 2.61, 2.71, 2.73], "In33–O114": [2.36, 2.31, 2.78, 3.15, 3.24, 3.0, 2.95], "In33–O197": [2.92, 3.09, 2.52, 2.35, 2.33, 2.35, 2.37], "Zn51–O104": [3.47, 3.23, 3.33, 2.28, 2.14, 2.15, 2.18], "Zn51–O196": [2.25, 2.86, 2.37, 3.18, 3.19, 3.15, 3.14], "Zn51–H261": [1.81, 1.68, 1.9, 2.37, 2.54, 2.74, 3.03], "Zn57–H261": [3.79, 4.07, 3.83, 3.95, 3.93, 3.67, 3.15], "Zn58–O90": [2.98, 2.87, 2.87, 2.5, 2.3, 2.27, 2.27], "O114–H262": [0.99, 0.98, 0.99, 0.97, 1.25, 2.06, 2.72], "Hf174–H261": [2.81, 2.65, 2.73, 2.43, 2.15, 2.51, 2.69], "H261–H262": [2.77, 2.88, 2.66, 2.06, 0.98, 0.76, 0.75]}}, "r²SCAN": {"distance_along_it_angstrom": [0.0, 1.14, 2.19, 3.36, 4.35, 5.37, 6.33], "uncorrected_energy_eV": [0.0, 0.12, 0.41, 0.97, 1.41, 1.01, 0.93], "lengths_angstrom": {"Ga2–O195": [2.18, 2.41, 2.66, 2.86, 2.9, 2.95, 2.95], "Ga11–O195": [3.0, 2.97, 2.97, 2.39, 1.94, 1.91, 1.91], "Ga11–H261": [1.63, 1.62, 1.6, 1.78, 2.68, 2.62, 3.07], "In23–O79": [2.31, 2.41, 2.73, 3.07, 3.21, 3.19, 3.16], "In23–O90": [2.13, 2.19, 2.37, 3.01, 3.34, 3.37, 3.34], "In23–O113": [2.63, 2.49, 2.25, 2.08, 2.05, 2.05, 2.05], "In23–O114": [3.15, 3.15, 2.99, 2.43, 2.23, 2.17, 2.18], "In23–O212": [2.19, 2.24, 2.26, 2.37, 2.56, 2.62, 2.59], "In33–O197": [2.83, 2.43, 2.35, 2.33, 2.32, 2.4, 2.49], "Zn51–O104": [3.43, 2.99, 2.35, 2.2, 2.15, 2.17, 2.2], "Zn51–O196": [2.25, 2.79, 3.19, 3.24, 3.22, 3.17, 3.15], "Zn51–H261": [1.8, 1.93, 2.27, 2.48, 2.5, 2.71, 2.96], "Zn57–H261": [3.77, 3.86, 3.9, 4.1, 3.91, 3.64, 3.18], "Zn58–O90": [2.98, 2.82, 2.61, 2.39, 2.31, 2.28, 2.28], "O114–H262": [0.99, 0.98, 0.98, 0.97, 1.23, 2.12, 2.8], "Hf174–H261": [2.83, 2.69, 2.52, 2.24, 2.15, 2.53, 2.67], "H261–H262": [2.75, 2.53, 2.2, 1.96, 1.01, 0.76, 0.75]}}}, "hydrogen's_vibrations_in_r²SCAN": {"moving_atoms_with_all_others_held": ["H261", "H262"], "harmonic_modes_per_cm": {"start": [620, 912, 941, 1094, 1678, 3065], "top": ["702i", 542, 823, 1277, 1470, 1626], "end": [279, 384, 410, 463, 602, 4184]}, "zero_point_energy_to_add_eV": {"barrier": {"H": -0.159, "D": -0.113}, "reverse_barrier": {"H": -0.036, "D": -0.026}, "reaction_energy": {"H": -0.123, "D": -0.087}}}, "rates": {"about": "Estimates as (kT/h) exp(−barrier/kT), with any zero-point term above, and with no entropy or tunnelling. They are for atoms that already lie as at that end, so the supply of a reactant isn't in them. A barrier under 0.15 eV has none, nor has a path with no top between its ends, or an end that is held or that lies over a dip. The isotope ratio is from the harmonic partition functions of the modes above. An error of 0.1 eV is a factor of 18 at 125 °C, and of 6 at 400 °C.", "forward at 125 °C": {"log10_per_second": {"HSE06": -3.4, "HISS": -3.7, "r²SCAN": -3.2}, "spread_in_decades": 0.5, "rate_over_that_with_D_for_every_moving_H": 4.0}, "forward at 400 °C": {"log10_per_second": {"HSE06": 3.5, "HISS": 3.3, "r²SCAN": 3.6}, "spread_in_decades": 0.3, "rate_over_that_with_D_for_every_moving_H": 2.4}, "reverse at 125 °C": {"log10_per_second": {"HSE06": 7.7, "HISS": 6.9, "r²SCAN": 7.2}, "spread_in_decades": 0.8, "rate_over_that_with_D_for_every_moving_H": 2.4}, "reverse at 400 °C": {"log10_per_second": {"HSE06": 10.0, "HISS": 9.6, "r²SCAN": 9.7}, "spread_in_decades": 0.4, "rate_over_that_with_D_for_every_moving_H": 2.1}}, "electrons_in_HSE06": {"gap of amorphous InGaZnO₄, eV": 2.62, "start": {"iao_charges": {"H261": -0.26, "H262": 0.38, "Ga11": 0.85, "Zn51": 1.53, "Zn57": 1.52, "Hf174": 1.54, "O114": -0.9}}, "top": {"iao_charges": {"H261": -0.26, "H262": 0.21, "Ga11": 1.03, "Zn51": 1.51, "Zn57": 1.53, "Hf174": 1.51, "O114": -0.91}}, "end": {"iao_charges": {"H261": 0.09, "H262": -0.05, "Ga11": 1.02, "Zn51": 1.5, "Zn57": 1.52, "Hf174": 1.54, "O114": -0.98}}}, "ends_in_HSE06": {"start": [{"atom": "H261", "bonds_angstrom": {"Ga11": 1.64, "Zn51": 1.81}, "bond_angles_degrees": [124.9]}, {"atom": "H262", "bonds_angstrom": {"O114": 0.992}}, {"atom": "Ga11", "bonds_angstrom": {"H261": 1.64, "O78": 1.787, "O191": 1.821, "O130": 1.872}, "bond_angles_degrees": [101.2, 106.7, 108.2, 111.2, 114.2, 114.4]}, {"atom": "Zn51", "bonds_angstrom": {"H261": 1.81, "O209": 2.022, "O114": 2.049, "O95": 2.053, "O196": 2.248}}, {"atom": "Zn57", "bonds_angstrom": {"O85": 1.875, "O73": 1.973, "O193": 2.008, "O117": 2.06}, "bond_angles_degrees": [88.7, 99.2, 101.1, 103.5, 113.7, 144.2]}, {"atom": "Hf174", "bonds_angstrom": {"O201": 1.91, "O117": 1.921, "O210": 2.0, "O130": 2.009}, "bond_angles_degrees": [99.4, 104.5, 106.8, 106.8, 118.4, 118.7]}, {"atom": "O114", "bonds_angstrom": {"H262": 0.992, "Zn51": 2.049, "Hf161": 2.311, "In33": 2.355}, "bond_angles_degrees": [90.2, 95.6, 102.3, 102.7, 121.1, 146.5]}], "end": [{"atom": "H261", "bonds_angstrom": {"H262": 0.753}}, {"atom": "H262", "bonds_angstrom": {"H261": 0.753}}, {"atom": "Ga11", "bonds_angstrom": {"O78": 1.796, "O191": 1.838, "O130": 1.842, "O195": 1.908}, "bond_angles_degrees": [92.8, 96.1, 107.9, 114.6, 121.0, 121.7]}, {"atom": "Zn51", "bonds_angstrom": {"O114": 1.916, "O209": 1.978, "O95": 2.051, "O104": 2.178}, "bond_angles_degrees": [80.2, 91.4, 96.7, 102.0, 121.7, 136.3]}, {"atom": "Zn57", "bonds_angstrom": {"O85": 1.873, "O73": 1.953, "O193": 2.002, "O117": 2.045}, "bond_angles_degrees": [90.0, 101.5, 102.1, 105.7, 106.2, 144.5]}, {"atom": "Hf174", "bonds_angstrom": {"O201": 1.911, "O117": 1.923, "O210": 1.992, "O130": 2.003}, "bond_angles_degrees": [97.5, 104.6, 105.6, 107.6, 118.9, 119.3]}, {"atom": "O114", "bonds_angstrom": {"Zn51": 1.916, "Hf161": 2.101, "In23": 2.134}, "bond_angles_degrees": [106.4, 121.8, 130.7]}]}, "near_atoms_in_HSE06_angstrom": {"start": {"H262": [1.62, -0.6, 0.16], "H261": [-0.5, 1.05, -0.48], "O114": [0.97, -1.18, -0.3], "Zn51": [0.26, 0.05, -1.78], "Hf174": [-1.14, 0.56, 2.22], "O210": [-1.28, -1.4, 1.82], "O117": [0.58, 1.4, 2.06], "In23": [3.8, -0.51, -1.55], "Hf161": [0.45, -2.74, 1.32], "O137": [1.5, -1.37, 2.41], "O113": [2.86, 0.58, 0.7], "O95": [-0.58, 1.02, -3.38], "O130": [-2.41, 1.82, 1.3], "O78": [-3.11, 0.38, -1.15], "Ga11": [-2.03, 1.65, -0.52], "O196": [2.25, 0.45, -2.74], "O104": [-1.73, -2.79, -2.0], "O227": [1.41, 2.99, -1.83], "O209": [0.51, -1.52, -3.03], "Hf178": [2.39, 0.5, 2.75], "In26": [-0.38, 3.16, -2.88], "O213": [1.23, -3.91, -0.35], "O191": [-2.09, 3.22, -1.45], "Zn57": [1.45, 3.26, 1.9], "O259": [3.89, -2.1, -0.18], "O201": [-1.41, 0.77, 4.1], "In33": [1.65, -2.75, -1.92], "O85": [0.63, 4.37, 0.63], "In34": [1.08, -0.02, -4.49], "Zn59": [-1.21, -2.07, -3.83], "O212": [4.27, 1.62, -1.49], "O193": [3.19, 2.45, 2.48], "O237": [3.57, 3.74, -0.02], "O79": [3.47, -2.41, -2.83], "O195": [-4.73, 2.83, -0.11], "Ga2": [-4.81, 1.16, -1.53], "Hf143": [-3.77, 3.41, 1.8], "O91": [5.49, 0.2, 0.2], "O73": [0.78, 4.13, 3.54], "O90": [-5.29, -0.49, -2.42], "Zn58": [4.97, -3.26, -1.63], "O197": [2.56, -5.38, -2.78]}, "top, those over 0.1 Å from the start": {"H262": [0.0, 0.0, 0.0], "H261": [-0.65, 0.73, 0.03], "O114": [0.66, -1.01, -0.31], "Zn51": [-0.46, -0.87, -1.92], "Hf174": [-1.1, 0.71, 2.14], "O210": [-1.28, -1.27, 1.83], "O117": [0.61, 1.61, 2.21], "In23": [2.69, -0.35, -0.85], "Hf161": [0.46, -2.58, 1.26], "O137": [1.52, -1.21, 2.35], "O113": [2.86, 0.86, 0.77], "O95": [-0.67, 0.68, -3.23], "O130": [-2.48, 1.98, 1.43], "O78": [-3.23, 0.43, -1.29], "Ga11": [-2.98, 1.93, -0.33], "O196": [2.35, 0.37, -2.79], "O104": [-1.62, -2.66, -1.99], "O227": [1.44, 2.89, -1.81], "O209": [0.64, -1.89, -3.19], "Hf178": [2.41, 0.64, 2.83], "In26": [-0.44, 2.83, -2.7], "O213": [1.33, -3.77, -0.41], "O191": [-2.18, 3.17, -1.43], "Zn57": [1.52, 3.4, 1.96], "O259": [3.83, -1.91, -0.17], "In33": [1.82, -3.29, -2.31], "In34": [1.12, -0.19, -4.39], "Zn59": [-1.23, -2.19, -4.04], "O193": [3.26, 2.58, 2.52], "O237": [3.68, 3.89, 0.01], "O79": [3.55, -2.65, -3.06], "O195": [-4.54, 3.01, 0.03], "Ga2": [-5.13, 0.8, -1.79], "Hf143": [-3.72, 3.65, 1.97], "O91": [5.57, 0.36, 0.25], "O73": [0.82, 4.3, 3.55], "O90": [-5.35, -0.86, -2.45], "Zn58": [4.95, -2.92, -1.72]}, "end, those over 0.1 Å from the start": {"H262": [-0.54, 1.13, -0.47], "H261": [-0.04, 1.55, -0.1], "O114": [0.75, -1.27, -0.38], "Zn51": [-0.39, -0.89, -1.87], "Hf174": [-1.14, 0.7, 2.21], "O210": [-1.28, -1.25, 1.81], "O117": [0.59, 1.55, 2.12], "In23": [2.64, -0.4, -0.83], "Hf161": [0.48, -2.57, 1.25], "O137": [1.52, -1.22, 2.36], "O113": [2.87, 0.85, 0.76], "O95": [-0.65, 0.67, -3.18], "O130": [-2.46, 1.96, 1.4], "O78": [-3.19, 0.42, -1.27], "Ga11": [-3.04, 1.96, -0.35], "O196": [2.36, 0.36, -2.76], "O104": [-1.6, -2.69, -1.99], "O209": [0.65, -1.91, -3.21], "Hf178": [2.4, 0.63, 2.82], "In26": [-0.43, 2.87, -2.72], "O213": [1.42, -3.99, -0.42], "O191": [-2.21, 3.18, -1.44], "Zn57": [1.48, 3.38, 1.97], "O259": [3.86, -1.93, -0.16], "O201": [-1.4, 0.86, 4.09], "In33": [1.82, -3.27, -2.26], "O85": [0.58, 4.28, 0.6], "In34": [1.12, -0.18, -4.38], "Zn59": [-1.22, -2.2, -4.03], "O212": [4.29, 1.7, -1.42], "O193": [3.23, 2.57, 2.51], "O237": [3.69, 3.92, 0.01], "O79": [3.55, -2.65, -3.05], "O195": [-4.56, 3.04, 0.05], "Ga2": [-5.13, 0.78, -1.79], "Hf143": [-3.72, 3.65, 1.99], "O91": [5.59, 0.38, 0.25], "O73": [0.81, 4.3, 3.55], "O90": [-5.32, -0.88, -2.44], "Zn58": [4.97, -2.91, -1.74]}}, "run_times": ["r²SCAN relaxation in our DFT code (260 atoms): 120 s on 16 vCPUs (AMD EPYC).", "r²SCAN single point with a search for lower states in our DFT code, 4 runs (260 to 261 atoms): 162 to 281 s each on 32 vCPUs (AMD EPYC).", "sketches of the reaction's routes from a model of springs: 5 s on 2 vCPUs (AMD EPYC).", "searches for saddles and their ends with a learned potential, and not DFT (261 atoms): 66 s on one shared H100.", "r²SCAN single point in our DFT code, 4 runs (261 atoms): 103 to 133 s each on 16 vCPUs (AMD EPYC).", "r²SCAN relaxation of a reaction's end in our DFT code, 6 runs (261 atoms): 260 to 573 s each on 16 vCPUs (AMD EPYC, Intel Xeon).", "r²SCAN elastic band in our DFT code, 2 runs (261 atoms): 1,099 to 1,661 s each on 32 vCPUs (AMD EPYC).", "HSE06 relaxation in our DFT code (260 atoms): 395 s on 32 vCPUs (AMD EPYC).", "HSE06 single point with a search for lower states in our DFT code, 2 runs (260 to 261 atoms): 61 to 70 s each on one H100.", "HSE06 relaxation of a reaction's end in our DFT code, 2 runs (261 atoms): 25 to 29 s each on one H200.", "HSE06 elastic band in our DFT code (261 atoms): 190 s on one H200.", "HSE06 single point with a search for lower states in our DFT code, 2 runs (261 atoms): 60 to 63 s each on one H200.", "HISS single point with a search for lower states in our DFT code (261 atoms): 100 s on one H100.", "HISS single point with a search for lower states in our DFT code, 3 runs (260 to 261 atoms): 87 to 98 s each on one H200.", "r²SCAN displacements of hydrogen in our DFT code, 3 runs (261 atoms): 603 to 772 s each on 16 vCPUs (AMD EPYC)."]}